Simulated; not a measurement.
{"formula": "Sr3SiO", "space_group": "Pnma", "property": "pair of antisites", "of": {"defect": "Si and Sr on each other's sites", "charge": 0}, "method": {"name": "r²SCAN+rVV10 supercell, relaxed in a fixed cell", "program": "dft", "known_error": "It wasn't checked against measurement; in seven tests a larger cell changed it by up to 0.34 eV, and may change it by more where the two atoms aren't neighbours or leave their sites."}, "notes": ["Only the neutral defect was calculated, though in a crystal with a gap a charged one may cost less.", "An element's sites are numbered in the order in which the structure lists them."], "caution": "The crystal's structure or ground state is in some doubt; see the notes after the results.", "structure": {"cell": {"a": 7.099, "b": 10.044, "c": 7.103}, "sites": [["Sr", "4c", 0.0069, 0.25, 0.0559], ["Sr", "8d", 0.2235, 0.0289, 0.7233], ["Si", "4c", 0.4811, 0.25, -0.004], ["O", "4a", 0, 0, 0]], "relaxed_in": "r²SCAN+rVV10", "starting_structure": "a measured one from the Crystallography Open Database"}, "values": {"energy_to_exchange_two_nearby_atoms_eV": null}, "ground_state": {"method": "r²SCAN+rVV10", "program": "dft", "energy_above_hull_meV_per_atom": 0, "magnetic_order": "none"}, "notes_on_the_results": {"notes": ["Its energy isn't settled. It moves atoms over 5.0 Å away by up to 0.6 Å, so the whole supercell is changing its structure. In a supercell of 60 atoms that repeats every 10.0 Å, the calculation gave 6.61 eV for the exchange of Si–Sr2 (3.21 Å). A lone swap's energy in this crystal may be very different, so nothing here counts as a value.", "The remaining notes are on the crystal's structure and ground state.", "In r²SCAN+rVV10, a gap as narrow as this crystal's is often half the real one, or less."]}, "run_times": {"this_property": ["The learned potential PET-OMat, relaxations of a supercell with an antisite pair, 2 runs (60 atoms): 51 s (5 defect positions) and 61 s (2 defect positions) on 16 vCPUs (AMD EPYC).", "r²SCAN+rVV10 relaxation in a fixed cell, 8 runs (60 atoms, 8 k-points): from 6.1 min (9 steps) to 43 min (39 steps) on 16 vCPUs, summing to 2.9 h.", "r²SCAN+rVV10 single point, 16 runs: from 14 s (20 atoms, 108 k-points) to 16 min (60 atoms, 8 k-points, spin-polarised) on 16 vCPUs, summing to 96 min.", "r²SCAN+rVV10 single point (20 atoms, 24 k-points): 32 s on 4 vCPUs (AMD EPYC).", "Together these used 72 vCPU-hours.", "Its runs, timed or not, include those on the perfect crystal."]}}